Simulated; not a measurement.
{"formula": "NaCa2AcS4", "space_group": "P2/m", "property": "electric field gradients and quadrupole couplings", "method": {"name": "r²SCAN+rVV10", "program": "dft", "known_error": "In our tests on 74 crystals, 83 quadrupole couplings of various elements lay typically 10% from the measured ones, and within 25% four times in five, though small ones can be far off."}, "notes": ["The gradients are for atoms at rest. Vzz is the tensor's principal value of largest size. A coupling is the size of eQVzz/h, for the isotope's tabulated quadrupole moment Q (Stone, IAEA, INDC(NDS)-0833, 2021). A site's number counts its element's sites in the structure's order.", "We haven't compared a gradient at Ac with measurement, so the known error doesn't cover it.", "The values leave out spin–orbit coupling.", "The remaining notes are on the crystal's structure and ground state.", "The gap in r²SCAN+rVV10 is typically 20 to 30% too narrow, by our tests."], "caution": "Some of these results are doubtful; see the notes after them.", "values": {"sites": {"Na": {"Vzz_1e21_V_per_m2": -0.145, "asymmetry": 0.74, "Vzz_axis": "at 50° to its shortest bond (to S)", "isotope": "23Na", "quadrupole_coupling_size_MHz": 0.365, "highest_NQR_line_MHz": 0.198}, "Ca1": {"Vzz_1e21_V_per_m2": -1.45, "asymmetry": 0.29, "isotope": "43Ca", "quadrupole_coupling_size_MHz": 1.43, "highest_NQR_line_MHz": 0.304}, "Ca2": {"Vzz_1e21_V_per_m2": -0.54, "asymmetry": 0.89, "isotope": "43Ca", "quadrupole_coupling_size_MHz": 0.536, "highest_NQR_line_MHz": 0.105}, "Ac": {"Vzz_1e21_V_per_m2": -13.7, "asymmetry": 0.21}, "S1": {"Vzz_1e21_V_per_m2": -0.43, "asymmetry": 0.58, "isotope": "33S", "quadrupole_coupling_size_MHz": 0.722, "highest_NQR_line_MHz": 0.38}, "S2": {"Vzz_1e21_V_per_m2": -0.86, "asymmetry": 0.58, "isotope": "33S", "quadrupole_coupling_size_MHz": 1.45, "highest_NQR_line_MHz": 0.764}}}, "structure": {"cell": {"a": 7.019, "b": 4.163, "c": 7.166, "beta": 108.76}, "sites": [["Na", "1a", 0, 0, 0], ["Ca", "1f", 0, 0.5, 0.5], ["Ca", "1g", 0.5, 0, 0.5], ["Ac", "1e", 0.5, 0.5, 0], ["S", "2m", 0.2441, 0, 0.7391], ["S", "2n", 0.2566, 0.5, 0.2652]], "relaxed_in": "r²SCAN+rVV10", "starting_structure": "a calculated one from the Alexandria database"}, "ground_state": {"method": "r²SCAN+rVV10", "program": "dft", "energy_above_hull_meV_per_atom": 27, "magnetic_order": "none"}, "notes_on_the_results": {"notes": ["Where the asymmetry is near 1, Vzz's sign and axis say little."]}, "run_times": {"this_property": ["r²SCAN+rVV10 single point with electric field gradients (8 atoms, 210 k-points): 20 s on 4 vCPUs (Intel Xeon)."]}}